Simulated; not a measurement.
{"formula": "Nb2AlB6", "space_group": "P6/mmm", "property": "orbital make-up of the electronic states", "method": {"name": "r²SCAN, with Löwdin's projections of the states", "program": "our DFT code", "known_error": "In our tests on 61 crystals, our DFT code and VASP agreed within 0.05 eV on a centre and 1 point on a share nine times in ten, but another choice of orbitals often changes a share by 10 to 60% of itself, and typically moves a centre by 0.1 eV, or by 0.3 for an early metal's d and 0.7 for a metal's p."}, "notes": ["Our DFT code projects the states on free atoms' orbitals, made orthogonal by Löwdin's method, and our own script averages over energy, so counts and shares are approximate.", "A shell's centre is the mean energy of the middle 80% of its filled states, over all its element's atoms, and its marks are the means around their 10% and 90% points. Its count includes its share of the bonds, so a formally empty shell has one too.", "Energies are from the Fermi level, and states are counted down to −17 eV. A shell may have gaps between its marks, so its centre is a mean and needn't be a level. Weight in a distant band can pull a mark far out, and the centre too.", "Densities of states are of both spins, and are converged to about 5%, except beside narrow peaks and in dips. Those at the Fermi level are averaged over about 0.1 eV, so beside a steep edge they take in its tail.", "The rest of the states lies in shells that aren't named, such as most elements' outer s, or in no orbital, as between the atoms. Most metals' empty p shells aren't projected on, so their neighbours' counts and shares take in part of that weight."], "caution": "The crystal's structure or ground state is in some doubt; see the notes after the results.", "values": {"filled_shells": {"Nb 4d": {"electrons_per_atom": 4.2, "centre_eV": -4.62, "lower_mark_eV": -10.1, "upper_mark_eV": -1.0}, "Al 3p": {"electrons_per_atom": 1.3, "centre_eV": -8.76, "lower_mark_eV": -14.0, "upper_mark_eV": -4.6}, "B 2p": {"electrons_per_atom": 2.6, "centre_eV": -6.32, "lower_mark_eV": -11.2, "upper_mark_eV": -2.8}}, "states_at_the_fermi_level_per_eV_per_atom": 0.23, "mean_states_per_eV_per_atom_in_ranges_from_the_fermi_level": {"−1.5 to 0 eV": 0.14, "−0.3 to 0 eV": 0.2, "0 to 0.3 eV": 0.29, "0 to 1.5 eV": 0.37}, "shares_at_the_fermi_level_percent": {"Nb 4d": 63, "B 2p": 29, "Al 3p": 1, "the rest": 7}, "states_at_the_fermi_level_per_eV_per_atom_of_its_element": {"Nb 4d": 0.67, "Al 3p": 0.02, "B 2p": 0.1}}, "structure": {"cell": {"a": 5.288, "c": 3.325}, "sites": [["Nb", "2c", "1/3", "2/3", 0], ["Al", "1a", 0, 0, 0], ["B", "6k", 0.3293, 0, 0.5]], "relaxed_in": "r²SCAN", "starting_structure": "a calculated one from the Alexandria database"}, "ground_state": {"method": "r²SCAN", "program": "our DFT code", "energy_above_hull_meV_per_atom": 64, "magnetic_order": "none"}, "notes_on_the_results": {"notes": ["Within 1.5 eV of the Fermi level the density of states, per eV and atom and averaged over about 0.1 eV, is highest (0.46) at +1.35 eV. Within 1.5 eV of the Fermi level it is lowest (0.079) at −0.95 eV.", "The remaining notes are on the crystal's structure and ground state.", "Another structure of this formula, one from the Materials Project in space group P6/mmm too but with its atoms arranged differently, lies 21 meV per atom below the crystal."]}, "run_times": {"this_property": ["Our DFT code, r²SCAN single point with density of states (9 atoms, 704 k-points, 3,920-point k-mesh for the density of states): 19 s on 4 vCPUs (AMD EPYC)."]}}